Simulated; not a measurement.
{"film": "amorphous In–Ga–Zn oxide (In:Ga:Zn = 3:1:2)", "defect": "an oxygen vacancy", "method": "Plane-wave PAW DFT in VASP 6.6.1, with the potentials In_d, Ga_d_GW, Zn, O and H, at 450 eV, in a periodic amorphous cell of about 72 metal atoms, made self-consistent at the one k-point (¼, ¼, ¼). Each run begins with a rough one in PBEsol, which in a charged cell gives a BRMIX warning, as it starts from neutral atoms. Every run is a single point at a structure that r²SCAN relaxed in our DFT code, in a cell that a learned potential had quenched. A defect's structure is a minimum from a search about one site. It needn't be the lowest there, nor its charge the stable one. The cell has one defect for about 100 O, and a uniform background cancels any charge. Its O are matched to the perfect film's by the least movement, which also names any vacant site, and a distance from the defect is from the nearest of that site and its H. r²SCAN and LAK are meta-GGAs, and HSE06 is a screened hybrid. A hyperfine coupling, as ESR or ENDOR sees it, is between the cell's one unpaired electron and a nucleus, with the atoms at rest, scalar relativity and no spin–orbit coupling. It has an isotropic (Fermi contact) part and a dipolar one, and its principal values include both. The core's polarisation is included for O, and left out for the metals. The nuclear g-factors are 5.586 for ¹H, −0.758 for ¹⁷O, 1.231 for ¹¹⁵In, 1.344 for ⁶⁹Ga and 0.350 for ⁶⁷Zn, from PySCF's table. An atom's spin is that within its own sphere, so the atoms' spins add up to less than one, and H's small sphere holds only about 37% of a neutral H atom's. The spread is the share of the atoms over which the spin lies, by the participation ratio of their spins' sizes. The pattern's standard deviation is that in field of all the ESR lines together, resolved splittings included, from the couplings of all the cell's In, Ga and H, taken as those isotopes, over all directions, at a g of 2 and in a much greater field. It isn't one line's width, and where one nucleus gives most of it, ESR may see separate lines. In, Ga and Zn count as bonded to O within 2.65, 2.35 and 2.5 Å, and to H within 2.45, 2.2 and 2.25, and H to O within 1.3.", "film's_making": "The film is modelled by 7 cubic, periodic and stoichiometric cells of 168 atoms, with no surface and no hydrogen of their own. A learned potential cooled each from a melt, at 10 K/ps from 1,900 to 700 K, at no pressure. 1 more of this film's cells was dropped for beginning to crystallise. r²SCAN relaxed the cells to zero pressure, though a cube keeps a shear stress of about 1 GPa, and aged them: it put a vacancy (neutral, and +2) or a proton at each O, or a hydride beside each metal atom, relaxed, undid that and relaxed again, and kept any form that was over 0.04 eV lower with no O–O or metal–metal bond. A wider search can still find lower ones. A sputtered or ALD film isn't made so, and its structure may differ.", "known_errors": "Such a form is almost never the stable one, and many sites have none. Of about 2,100, 99% lay over the mean of the two neighbouring charges in HSE06, and a neutral H atom by 1.7 to 3.2 eV. In eight small radicals in r²SCAN, each element's largest principal values were on average within 3% of those of PySCF with all electrons. In another, whose spin lies in a p orbital of O, r²SCAN's isotropic part there was 50% too large, and HSE06's 4%. At a Zn with spin in its d shell, the core's term that is left out can exceed the isotropic coupling. In six defects' cells in r²SCAN, four k-points moved the largest isotropic coupling by at most 3%, though in three the gap closed, so a larger cell, which wasn't tried, might not hold the electron so. LAK's and HSE06's values are at r²SCAN's structure, and would differ at their own. No second code has repeated a film.", "lab_check": "Against the largest principal values at ten nuclei, of interstitial Zn in ZnSe, H in CaF₂, muonium in MgO and the radicals ZnH, GaO and InO, HSE06's median miss was 5%, with eight within 30%, which passes our bars of 15% and three quarters. r²SCAN's was 5%, and LAK's 6%. But the only Ga and In among them, in GaO and InO, were 46 and 68% too small in HSE06, 30 and 44% in r²SCAN, and 10 and 12% in LAK. We found no measured coupling of a vacancy, or in a film.", "series": "Hyperfine couplings: oxygen vacancies in amorphous In–Ga–Zn oxide (In:Ga:Zn = 3:1:2)", "cell": {"name": "cell 2, site 143", "atoms_with_no_defect": "In36 Ga12 Zn24 O96", "side_Å": 12.87, "film's_density_g/cm³": 6.19}, "charge": "+1", "metals_about_the_vacant_site_in_the_perfect_film": "In3Zn", "atoms_within_4_Å_of_the_defect_or_described_below,_by_their_numbers_in_this_cell,_xyz_in_Å": "the vacant site: 0.00 0.00 0.00; Zn 71: 0.76 -0.57 -1.41; In 22: -0.60 1.95 -0.49; O 109: -1.07 -0.45 2.00; In 32: 0.86 0.36 2.21; O 118: 0.95 -2.25 0.62; O 117: -0.85 -1.69 -1.67; In 26: -1.21 -2.27 0.72; O 88: 0.28 2.25 1.46; O 80: 0.58 0.69 -2.91; O 72: 2.67 0.99 1.18; O 94: 2.67 -0.76 -1.34; O 82: -3.04 -1.12 0.17; O 155: -2.07 1.41 -2.10; In 33: -2.97 0.53 1.59; O 123: -2.58 2.26 0.31; In 28: -2.82 -0.78 -2.02; Zn 49: 2.05 -3.22 -0.60; In 29: 3.69 1.03 -0.79; O 150: 1.69 -1.19 3.34; Zn 65: 2.18 2.89 1.57; In 6: -3.76 2.54 -1.65; In 10: 4.02 -1.77 -2.60", "about_this_form": ["In r²SCAN this form's highest filled level lies over the conduction edge or within 0.6 eV of it, so in a larger cell the band may take its electrons."], "electrons": "one more than O²⁻, OH⁻, H⁻ and H₂ need", "spin's_spread": {"r²SCAN": 0.059, "LAK": 0.051, "HSE06": 0.045}, "atom_with_the_most_spin_in_its_sphere": {"r²SCAN": "In 22", "LAK": "In 22", "HSE06": "In 22"}, "nuclei,_which_are_any_H_and_the_atoms_with_the_most_spin_or_contact_density": [{"nucleus": "¹¹⁵In of atom 22", "neighbours": "O at 2.10, 2.16, 2.16 and 2.24 Å; nearest metal Zn at 3.01 Å", "from_the_defect_Å": 2.1, "in_the_perfect_film": "O at 2.09, 2.12, 2.13, 2.16 and 2.24 Å; nearest metal Zn at 3.18 Å", "moved_from_there_Å": 0.15, "spin_in_s,_p_and_d": {"r²SCAN": "0.101 0.062 0.005", "LAK": "0.113 0.073 0.002", "HSE06": "0.124 0.065 0.007"}, "isotropic_coupling_MHz": {"r²SCAN": 3123, "LAK": 3318, "HSE06": 3503}, "principal_values_MHz": {"r²SCAN": [3057, 3062, 3251], "LAK": [3239, 3248, 3466], "HSE06": [3427, 3435, 3647]}}, {"nucleus": "¹⁷O of atom 88", "neighbours_(and_how_many_O_each_metal_has)": "Zn at 2.00 Å (4 O), In at 2.12 Å (5 O), In at 2.16 Å (4 O), Zn at 2.49 Å (5 O)", "from_the_defect_Å": 2.7, "in_the_perfect_film": "Zn at 1.98 Å (4 O), In at 2.16 Å (5 O), In at 2.17 Å (6 O), In at 2.59 Å (5 O)", "moved_from_there_Å": 0.22, "spin_in_s,_p_and_d": {"r²SCAN": "0.007 0.083 0.000", "LAK": "0.007 0.088 0.000", "HSE06": "0.008 0.087 0.000"}, "isotropic_coupling_MHz": {"r²SCAN": -57.6, "LAK": -61.5, "HSE06": -62.1}, "principal_values_MHz": {"r²SCAN": [-41.5, -41.7, -89.6], "LAK": [-45.8, -46.0, -92.8], "HSE06": [-44.9, -45.0, -96.3]}}, {"nucleus": "⁶⁷Zn of atom 71", "neighbours": "O at 1.93, 1.97 and 1.98 Å; nearest metal In at 3.01 Å", "from_the_defect_Å": 1.7, "in_the_perfect_film": "O at 1.90, 1.94, 2.02 and 2.02 Å; nearest metal Zn at 2.83 Å", "moved_from_there_Å": 0.31, "spin_in_s,_p_and_d": {"r²SCAN": "0.018 0.024 0.012", "LAK": "0.018 0.026 0.013", "HSE06": "0.020 0.025 0.011"}, "isotropic_coupling_MHz": {"r²SCAN": 82.5, "LAK": 76.0, "HSE06": 85.6}, "principal_values_MHz": {"r²SCAN": [76.4, 77.0, 94.0], "LAK": [68.7, 69.6, 89.5], "HSE06": [79.4, 79.9, 97.5]}}, {"nucleus": "¹⁷O of atom 80", "neighbours_(and_how_many_O_each_metal_has)": "Zn at 1.97 Å (3 O), Zn at 1.99 Å (4 O), In at 2.18 Å (6 O), In at 2.26 Å (6 O)", "from_the_defect_Å": 3.05, "in_the_perfect_film": "Zn at 1.90 Å (4 O), Zn at 1.99 Å (4 O), In at 2.17 Å (6 O), In at 2.24 Å (6 O)", "moved_from_there_Å": 0.13, "spin_in_s,_p_and_d": {"r²SCAN": "0.006 0.046 0.000", "LAK": "0.007 0.049 0.000", "HSE06": "0.007 0.045 0.000"}, "isotropic_coupling_MHz": {"r²SCAN": -55.6, "LAK": -59.5, "HSE06": -59.1}, "principal_values_MHz": {"r²SCAN": [-46.5, -46.8, -73.3], "LAK": [-50.5, -50.6, -77.5], "HSE06": [-49.9, -50.2, -77.3]}}, {"nucleus": "¹¹⁵In of atom 6", "neighbours": "O at 2.07, 2.09, 2.09, 2.30 and 2.37 Å; nearest metal Zn at 2.87 Å", "from_the_defect_Å": 4.83, "in_the_perfect_film": "O at 2.07, 2.10, 2.12, 2.25 and 2.42 Å; nearest metal Zn at 2.93 Å", "moved_from_there_Å": 0.1, "spin_in_s,_p_and_d": {"r²SCAN": "0.005 0.001 0.000", "LAK": "0.004 0.000 0.000", "HSE06": "0.005 0.001 0.000"}, "isotropic_coupling_MHz": {"r²SCAN": 152, "LAK": 118, "HSE06": 141}, "principal_values_MHz": {"r²SCAN": [151, 152, 154], "LAK": [117, 117, 120], "HSE06": [139, 140, 143]}}, {"nucleus": "¹¹⁵In of atom 10", "neighbours": "O at 2.04, 2.09, 2.11, 2.15 and 2.32 Å; nearest metal Zn at 3.16 Å", "from_the_defect_Å": 5.11, "in_the_perfect_film": "O at 2.04, 2.07, 2.14, 2.19 and 2.29 Å; nearest metal Zn at 2.90 Å", "moved_from_there_Å": 0.07, "spin_in_s,_p_and_d": {"r²SCAN": "0.004 0.001 0.000", "LAK": "0.003 0.001 0.000", "HSE06": "0.003 0.001 0.000"}, "isotropic_coupling_MHz": {"r²SCAN": 109, "LAK": 88, "HSE06": 86}, "principal_values_MHz": {"r²SCAN": [108, 108, 111], "LAK": [86, 87, 90], "HSE06": [85, 85, 88]}}], "ESR_pattern's_standard_deviation_mT": {"whole": {"r²SCAN": 321.8, "LAK": 341.2, "HSE06": 360.3}, "without_the_nucleus_that_adds_most": {"r²SCAN": 27.4, "LAK": 21.0, "HSE06": 22.9}}, "run_times": ["r²SCAN single point with spin, and hyperfine couplings, in VASP (167 atoms): 1,920 s on 16 vCPUs (AMD EPYC).", "LAK single point with spin, and hyperfine couplings, in VASP (167 atoms): 1,522 s on 16 vCPUs (Intel Xeon).", "HSE06 single point with spin, and hyperfine couplings, in VASP (167 atoms): 3,755 s on 32 vCPUs (AMD EPYC)."]}